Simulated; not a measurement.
{"material": "amorphous Si₆₅Al₃₅ oxynitride with 53% N", "nominal_atomic_percent": {"Al": 14.33, "N": 31.3, "O": 27.76, "Si": 26.61}, "how_its_cells_were_made": "The learned potential PET-MAD-S 1.6 cooled 6 melts of about 102 atoms (starting temperature 3800 to 4200 K) at 84 to 91 K/ps, with its pressure corrected to DFT's, to 45% of their starting temperature, and then to 300 K in a few ps. VASP, in r²SCAN+rVV10 without spin, then relaxed each glass's atoms and volume at 0 K. Springs kept the hot anions from pairing. So fast a quench leaves more disorder than a real glass has, and the composition may really crystallise or unmix.", "cell": "Number 5 of 6. One cell's values scatter about the glass's.", "atoms_in_the_cell": {"Al": 15, "N": 31, "O": 28, "Si": 26}, "structure": {"method": "A learned potential's quench, last relaxed in r²SCAN+rVV10 by our DFT code.", "cubic_cell_side_angstrom": 10.418, "positions_angstrom": {"Al": [[3.81, 3.53, 4.54], [3.83, 6.15, 9.62], [10.4, 5.11, 1.32], [5.95, 7.4, 1.31], [1.57, 5.46, 8.42], [1.5, 1.04, 8.31], [1.52, 5.53, 5.17], [0.53, 2.77, 3.8], [0.26, 2.17, 0.69], [6.51, 5.51, 9.69], [9.36, 6.54, 6.44], [4.1, 0.33, 9.3], [4.34, 1.54, 6.53], [5.9, 2.38, 10.23], [2.95, 3.1, 10.25]], "N": [[3.67, 1.6, 4.77], [8.63, 2.66, 7.54], [3.23, 3.93, 1.44], [9.7, 8.31, 6.04], [8.25, 4.91, 9.54], [4.52, 7.92, 4.69], [1.28, 5.98, 2.29], [2.01, 3.98, 4.2], [0.82, 9.66, 8.26], [10.39, 5.77, 7.67], [4.6, 4.94, 3.49], [3.12, 4.46, 8.97], [3.47, 0.11, 2.65], [9.04, 2.2, 10.2], [10.05, 0.64, 1.48], [3.04, 9.46, 10.03], [0.61, 3.45, 1.99], [9.62, 2.9, 5.06], [6.9, 1.23, 1.08], [6.07, 3.72, 1.13], [8.04, 9.55, 0.47], [6.1, 0.94, 6.94], [5.14, 5.91, 8.15], [5.31, 9.11, 1.33], [5.86, 10.3, 9.33], [0.97, 1.01, 3.77], [6.53, 3.1, 8.72], [5.01, 5.97, 0.57], [2.03, 7.17, 4.59], [8.24, 9.36, 8.22], [5.85, 8.6, 6.93]], "O": [[0.87, 8.88, 2.74], [8.93, 5.37, 2.12], [7.87, 5.05, 4.42], [7.91, 2.78, 3.15], [2.91, 8.25, 7.18], [2.55, 9.74, 5.21], [0.44, 5.13, 10.03], [6.96, 7.34, 10.09], [2.29, 7.01, 9.22], [1.57, 2.02, 9.89], [7.73, 6.52, 7.19], [4.23, 1.88, 10.18], [7.28, 8.44, 4.83], [6.26, 6.86, 2.92], [5.74, 5.99, 5.64], [9.09, 7.47, 3.51], [0.92, 2.22, 7.17], [2.58, 5.41, 6.72], [3.28, 0.94, 7.83], [4.26, 3.46, 6.45], [6.84, 3.08, 5.65], [9.11, 10.01, 3.78], [5.42, 2.16, 3.1], [3.05, 7.89, 1.98], [10.13, 5.69, 4.93], [9.5, 7.38, 9.71], [9.57, 0.48, 6.46], [5.75, 10.32, 4.41]], "Si": [[9.6, 5.83, 9.15], [5.26, 6.41, 4.12], [4.73, 0.81, 3.59], [2.19, 8.64, 8.67], [3.93, 4.74, 7.46], [8.07, 3.44, 4.65], [6.59, 9.91, 7.82], [9.75, 9.5, 7.27], [6.4, 10.05, 0.5], [8.27, 3.25, 9.09], [2.99, 8.2, 5.51], [8.61, 0.76, 0.64], [9.03, 5.89, 3.63], [6.69, 2.55, 2.17], [8.24, 8.39, 9.67], [1.75, 7.49, 2.92], [4.75, 4.67, 1.75], [0.03, 10.29, 2.91], [6.16, 6.83, 6.99], [6.98, 2.4, 7.16], [5.82, 8.91, 5.21], [1.99, 4.43, 2.49], [8.86, 8.65, 4.6], [9.86, 2.09, 6.53], [2.47, 0.46, 4.08], [3.6, 9.28, 1.36]]}}, "density": {"method": "The volume that VASP's r²SCAN+rVV10 gave after the learned potential's quench.", "known_error": "It was 4% from the measured density (root mean square) in 45 oxide glasses and dense films.", "g_per_cm3": 2.96}, "thermal_conductivity": {"method": "Calculated by the harmonic theory of Allen and Feldman, in r²SCAN+rVV10 without spin, by our plane-wave PAW DFT code. That relaxed the cell's atoms again at its volume, to 0.003 eV/Å, and found its force constants by perturbation theory, at 500 eV and Γ. They were interpolated to 4×4×4 wavevectors, with the long-ranged forces of the Born charges. A mode's diffusivity sums its couplings to the others by the heat flux, and we gave that sum's delta function a Gaussian's standard deviation of 1.7 meV, which is four spacings of the lower half of the modes. The modes have Bose–Einstein statistics, and the structure is frozen at every temperature. Anharmonicity, the long free paths of sound waves, any electrons' heat and a film's interfaces are left out.", "known_error": "It usually reads low, and it failed its check on films. For about 55 bulk oxide glasses at room temperature, it gave a median 0.8 of the measured value, and 0.65 to 1.1 for eight in ten. About a quarter of those were measured as diffusivities, which we multiplied by our own heat capacities. For 19 oxide and nitride films the median was 0.8 too, but that range was 0.5 to 1.6, and it predicted the changes between one laboratory's films no better than assuming none. In–Zn and In–Ga–Zn oxides read 0.45 to 0.75, and no oxide of Hf or Zr could be checked. Other temperatures are nearly unchecked, and the cold values can be much lower still, as Si₃N₄'s was at 100 K.", "cautions": ["Some of these results are doubtful; see the notes after them."], "at_300_k_w_per_m_k": 1.31, "along_x_y_and_z_at_300_k_w_per_m_k": [1.31, 1.34, 1.3], "by_temperature_w_per_m_k": {"100 K": 0.521, "150 K": 0.812, "200 K": 1.03, "250 K": 1.19, "300 K": 1.31, "400 K": 1.48, "500 K": 1.57, "600 K": 1.64}, "notes_on_the_results": {"cautions": ["In this cell, halving or doubling the Gaussian changes the value at 100 K by 12%."]}}, "dielectric_response": {"method": "Perturbation theory in r²SCAN+rVV10 by our DFT code, on a shifted 2×2×2 mesh, with the ions' part from the harmonic modes at Γ. One soft mode can dominate that part in a cell.", "known_error": "These weren't themselves checked against measurements. In 356 oxide cells both constants were a median 2% above those of a method in VASP, whose static constant erred by about 25% against measured oxides. That one was 1.6 to 1.8 times too high for five of nine films with much La or Zr, and only 0.4 to 0.6 of the four highest measured constants, those of Nb₂O₅, SrTa₂O₆, LaLuO₃ and a bismuth borate.", "electronic_dielectric_constant": 3.37, "static_dielectric_constant": 7.95, "mean_born_charges_e": {"Al": 2.76, "N": -2.28, "O": -1.95, "Si": 3.22}}, "run_times": ["r²SCAN+rVV10 relaxation, perturbation theory with a field and Allen–Feldman sums in our DFT code (100 atoms): 365 s on 16 vCPUs (AMD EPYC)."]}